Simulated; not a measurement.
{"formula": "LiCoO2", "space_group": "R-3m", "property": "the elastic constants, and the bulk, shear and Young's moduli, in a hybrid", "method": {"name": "small strains in a hybrid, starting from the crystal as relaxed in r²SCAN0", "program": "dft", "run_in": "r²SCAN0", "as_run": ["The DFT code strained the relaxed crystal in r²SCAN0. Its stresses are corrected for a coarse k-mesh by runs of r²SCAN."], "by_quantity": ["bulk modulus: r²SCAN0, Hill's mean"], "in_general": "The crystal is strained slightly along each independent direction, in the hybrid that relaxed it and its own magnetic order. Each cell's atoms are relaxed on a coarse k-mesh, and r²SCAN's change of stress on a fine one corrects for that, except in a magnetic or correlated insulator, or where a strain nearly closes r²SCAN's gap. The moduli are Hill's means at 0 K. The DFT code relaxes the crystal and each strained cell's atoms, and gives the stresses. Our own scripts combine them and fit the constants."}, "notes": ["The DFT code strained the relaxed crystal in r²SCAN0. Its stresses are corrected for a coarse k-mesh by runs of r²SCAN."], "values": {"bulk_modulus_in_GPa": 177, "shear_modulus_in_GPa": 116, "Young's_modulus_in_GPa": 285}, "structure": {"cell": {"a": 2.781, "c": 13.934}, "sites": [["Li", "3a", 0, 0, 0], ["Co", "3b", 0, 0, 0.5], ["O", "6c", 0, 0, 0.2393]], "relaxed_in": "r²SCAN0", "starting_structure": "a measured one from the Crystallography Open Database"}, "notes_on_the_results": {"notes": ["Elastic constants in GPa (atoms relaxed under strains of about 1%, x along a and y in the plane of a and b): C₁₁ = 453, C₁₂ = 114, C₁₃ = 66.1, C₃₃ = 266, C₄₄ = 73.1, C₁₄ = −6.6.", "A polycrystal, by Hill's mean: bulk modulus 177 GPa, shear modulus 116 GPa, Young's modulus 285 GPa, Poisson's ratio 0.23.", "Held at the hybrid's lattice and not its own, and with its atoms relaxed, r²SCAN gives a bulk modulus of 180 GPa and a shear modulus of 108 GPa."]}, "run_times": {"this_calculation": ["r²SCAN relaxation in a fixed cell for the elastic constants, 5 runs (4 atoms, 784 k-points): from 9 s (3 steps) to 23 s (4 steps) on 4 vCPUs, summing to 73 s.", "r²SCAN0 relaxation in a fixed cell for the elastic constants, 4 runs (4 atoms, 196 k-points): from 19 s (2 steps) to 31 s (3 steps) on 16 vCPUs (AMD EPYC), summing to 93 s.", "r²SCAN single point for the elastic constants, 8 runs (4 atoms): from 1 s (196 k-points) to 5 s (784 k-points) on 4 vCPUs, summing to 26 s.", "Together these used 31 vCPU-minutes."]}}